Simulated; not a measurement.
{"formula": "Ba4BiTe2Br", "space_group": "I4/mmm", "property": "spin–orbit splittings at the band edges", "method": {"name": "r²SCAN with spin–orbit coupling", "program": "dft", "known_error": "In our tests on 11 semiconductors with no atom heavier than tellurium, r²SCAN's split-off energies were typically 5% under the measured ones (in Carrier and Wei, arXiv:cond-mat/0403409), while its gaps are usually too narrow, and its spin splittings have had only one test against measurement (Sakano et al., arXiv:1205.3005)."}, "notes": ["The bands, and so the gap, were made self-consistent with spin–orbit coupling, with no atom moved.", "The crystal has an inversion, which with time reversal keeps every level twofold, so no band's spins are split.", "Coordinates of k are in the reciprocal axes of the conventional cell.", "The remaining notes are on the crystal's structure and ground state.", "The ground state's two gaps alone don't show whether spin–orbit coupling has inverted the bands.", "Without spin–orbit coupling, the gap in r²SCAN+rVV10 of a compound of Pb, Bi or Po can be far wider than the real one, as it is in PbTe and Bi₂Te₃.", "With spin–orbit coupling a gap in r²SCAN+rVV10 is usually too narrow, unless the bands are inverted, so it needn't be nearer the real one than the gap without."], "caution": "Some of these results are doubtful; see the notes after them.", "structure": {"cell": {"a": 6.984, "c": 14.032}, "sites": [["Ba", "4c", 0, 0.5, 0], ["Ba", "4e", 0, 0, 0.2445], ["Bi", "2a", 0, 0, 0], ["Te", "4d", 0, 0.5, 0.25], ["Br", "2b", 0, 0, 0.5]], "relaxed_in": "r²SCAN+rVV10", "starting_structure": "a calculated one from the Alexandria database"}, "values": {"r²SCAN_gap_without_the_coupling_eV": 0.76, "r²SCAN_gap_with_the_coupling_eV": 0.35, "valence_top_at": "zone-boundary point k = (0, 0, 1)", "conduction_bottom_at": "Γ", "valence_spin_splitting_meV": 0, "valence_spin_splitting_coefficient_α_eV_Å": 0, "conduction_spin_splitting_meV": 0, "conduction_spin_splitting_coefficient_α_eV_Å": 0}, "ground_state": {"method": "r²SCAN+rVV10", "program": "dft", "energy_above_hull_meV_per_atom": 20, "magnetic_order": "none"}, "notes_on_the_results": {"notes": ["In so narrow a gap the coupling may have inverted the bands, which this calculation doesn't check.", "Without the coupling, the valence edge at the zone-boundary point k = (0, 0, 1) has three levels within 575 meV. With it, the second pair of levels there lies 349 meV lower than the first, and the third 1.67 eV lower. The closest fit to one threefold level has a split-off energy of 1.41 eV. That doesn't count as a value, since levels so far apart may be unrelated, and fit by chance.", "Without the coupling, the conduction edge isn't a threefold level that lies clear of the other bands, so it gets no split-off energy."]}, "run_times": {"this_property": ["r²SCAN single point, 2 runs (8 atoms): 9 s (147 k-points) and 11 s (32 k-points) on 4 vCPUs.", "r²SCAN single point with band energies, 2 runs (8 atoms, 75 k-points): 18 s (bands at 11 k-points) and 43 s (bands at 62 k-points) on 4 vCPUs (Intel Xeon).", "r²SCAN+SOC single point with band energies (8 atoms, 75 k-points, with a search for the band edges over many further k-points): 12 s on 16 vCPUs (Intel Xeon).", "Together these used 8.6 vCPU-minutes."]}}